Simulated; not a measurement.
{"formula": "YRu2Al10", "space_group": "Cmcm", "property": "optical response and colour of a metal", "method": {"name": "r²SCAN", "program": "dft", "known_error": "In our tests on 21 metals, its reflectance near 633 nm missed the measured one by 4 percentage points in the median, but by 19 to 28 in copper, TiN and AuAl₂, and in an earlier test by 38 in VN."}, "notes": ["The spectrum is that of independent particles, without local fields or spin–orbit coupling. The free electrons' damping isn't calculated, but taken as 0.1 eV. The transitions between bands are smeared by 0.1 eV, and their lifetimes, which would smooth peaks and dips, are left out.", "A reflectance is a flat surface's at normal incidence, and the colour is that of its mirror reflection in daylight. They and ε are means over polarisations. The film is free-standing and has that mean ε, and the sunlight is AM1.5G. The sphere is far smaller than the wavelength, and a value for a range is a mean over photon energy.", "The lowest plasmon is taken as the first energy at which ε₁ rises through zero with an ε₂ under 2, or under 5 if that zero is sharp. The strongest peak of energy loss can lie far higher. Over 8 eV ε₁ often grazes zero, so the plasmon can be many eV wide, and another zero could have counted. Its energy hasn't been tested against measurement."], "structure": {"cell": {"a": 9.028, "b": 10.202, "c": 9.081}, "sites": [["Y", "4c", 0, 0.1269, 0.25], ["Ru", "8d", 0.25, 0.25, 0], ["Al", "8e", 0.2263, 0, 0], ["Al", "8f", 0, 0.158, 0.6002], ["Al", "8f", 0, 0.3769, 0.0499], ["Al", "8g", 0.1498, 0.6305, 0.25], ["Al", "8g", 0.2252, 0.3646, 0.25]], "relaxed_in": "r²SCAN", "starting_structure": "a calculated one from the Materials Project"}, "values": {"unscreened_plasma_energy_of_free_electrons_eV": 2.21, "least_unscreened_plasma_energy_over_polarisations_eV": 2.04, "polarisation_of_plasmon_and_onset": "along b", "lowest_plasmon_eV": 17.14, "interband_onset_eV": null, "reflectance_percent": {"450 nm": 57, "550 nm": 59, "633 nm": 59, "650 nm": 58}, "permittivity_at_633_nm": {"ε1": 10, "ε2": 35}, "interband_ε2": {"0.5 eV": 44, "0.75 eV": 38, "1 eV": 31, "1.25 eV": 28, "1.5 eV": 26, "2 eV": 35, "3 eV": 21, "5 eV": 12}, "colour_CIELAB": {"L*": 81, "a*": 0, "b*": 2, "C*": 2}, "sunlight_absorbed_by_an_opaque_piece_percent": 43, "daylight_through_a_10_nm_film_percent": 14, "width_of_hyperbolic_range_eV": 0.0, "absorption_of_a_small_sphere_in_water_um2_per_um3": {"400 to 700 nm": 9.8, "700 to 1350 nm": 3.4}, "mean_interband_ε2_from_800_to_2500_nm": 32}, "ground_state": {"method": "r²SCAN", "program": "dft", "energy_above_hull_meV_per_atom": 0, "magnetic_order": "none"}, "notes_on_the_results": {"notes": ["The free electrons' plasma energy is 2.21 eV (2.0 along a, 2.3 along b and 2.3 along c). The plasmon is given for light polarised along b, where the crystal conducts best. That polarisation's ε₁ first rises through zero at 0.32 eV, but with an ε₂ of 74 that is too damped to count as a plasmon. The lowest zero that is sharp, or has little loss, is the plasmon at 17.14 eV.", "Up to 8 eV, the mean ε₂ of the transitions between bands has a local peak of 35 at 2.0 eV. For light polarised along b, the ε₂ of the transitions between bands is already over 1 at 0.3 eV, the lowest energy that is looked at, so no onset is given. A clear window, in which it stays under 1 just above the plasmon, is looked for only where the plasmon lies under 5 eV.", "At 633 nm, depending on the polarisation, it reflects 62% along a, 54% along b and 61% along c, a contrast of 9 points by the unrounded values.", "The absorption of a small sphere of it in water has no strong, clear peak between 0.5 and 5 eV, but rises to 46 μm² per μm³ by 5 eV. The sphere's plasmon needs ε₁ near −3.5 and a small ε₂.", "From 2.08 eV to 3.22 eV, ε₁ is negative for one polarisation and positive for another, and that is the widest of several such stretches. But to count as hyperbolic it has to be larger in size than ε₂ in both, and no such range is 0.05 eV wide. Within that stretch it comes nearest at 2.64 eV, where ε is −2.0 + 24i along a, 3.9 + 23i along b and −4.3 + 25i along c."]}, "run_times": {"this_property": ["r²SCAN single point with independent-particle optics (26 atoms, 150 k-points, 75-point k-mesh for the optics, 230 bands, k·p interpolation between the k-points): 80 s on 16 vCPUs (AMD EPYC)."]}}